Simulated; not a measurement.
{"formula": "CaMgIn", "space_group": "P6_3/mmc", "property": "plasma frequency and Fermi velocity", "method": {"name": "r²SCAN", "program": "The DFT code and BoltzTraP2 26.3.1", "known_error": "In our tests on 28 metals, its plasma frequencies missed the measured ones by 13% in the median and were mostly too high, most of all in the magnets Fe and FeSn, at 1.7 and 2.6 times the measured."}, "notes": ["The sums over the Fermi surface are at 300 K, without spin–orbit coupling. The plasma frequency is Drude's, unscreened. All electrons are taken to have one mean free path λ, which isn't calculated. Correlations that make electrons heavier are left out."], "caution": "Some of these results are doubtful; see the notes after them.", "structure": {"cell": {"a": 5.057, "c": 7.274}, "sites": [["Ca", "2a", 0, 0, 0], ["Mg", "2c", "1/3", "2/3", 0.25], ["In", "2d", "1/3", "2/3", 0.75]], "relaxed_in": "r²SCAN", "starting_structure": "a calculated one from the Alexandria database"}, "values": {"plasma_frequency_eV": 4.74, "rms_fermi_velocity_1e5_m_per_s": 7.35, "resistivity_times_mean_free_path_1e-16_ohm_m2": 16.7, "lowest_plasma_frequency_eV": 3.68, "highest_plasma_frequency_eV": 6.36, "resistivity_times_mean_free_path_along_best_axis_1e-16_ohm_m2": 9.86, "resistivity_times_mean_free_path_along_worst_axis_1e-16_ohm_m2": 25.6}, "ground_state": {"method": "r²SCAN", "program": "dft", "energy_above_hull_meV_per_atom": 17, "magnetic_order": "none"}, "notes_on_the_results": {"notes": ["The plasma frequency is 3.68 eV in the ab plane and 6.36 along c, with a root mean square of 4.74. On their own k-mesh, these sums have 0.43 states per eV and atom at the Fermi level.", "The resistivity times λ is 25.6 × 10⁻¹⁶ Ω m² in the ab plane and 9.86 along c, with a harmonic mean of 16.7.", "These figures aren't quite converged: between the two densest k-meshes that were used, the lowest, the middle and the highest plasma frequency differ by 0.00, 0.00 and 0.37 eV, and their root mean square by 4%.", "A check of the slopes at some points suggests that the interpolation makes the plasma frequency about 3% too low.", "The remaining notes are on the crystal's structure and ground state.", "The crystal lies 17 meV per atom above another structure of this formula, one from OQMD in space group P-62m."]}, "run_times": {"this_property": ["r²SCAN single point with band energies, 2 runs (6 atoms, 384 k-points): 19 s (bands at 48 k-points) and 20 s (bands at 105 k-points) on 4 vCPUs (Intel Xeon).", "r²SCAN single point with band energies, 15 runs (6 atoms, 384 k-points): from 6 s (bands at 320 k-points) to 37 s (bands at 2,308 k-points) on 16 vCPUs (Intel Xeon), summing to 4.6 min.", "BoltzTraP2, band interpolation and Boltzmann transport, 5 runs (6 atoms, 6 bands): from 10 s (105 irreducible k-points) to 35 s (1,651 irreducible k-points) on 4 vCPUs (AMD EPYC), summing to 87 s.", "BoltzTraP2, band interpolation and Boltzmann transport, 2 runs (6 atoms, 6 bands): 1.9 min (4,617 irreducible k-points) and 16 min (12,506 irreducible k-points) on 32 vCPUs.", "Together these used 11 vCPU-hours."]}}